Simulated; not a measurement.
{"series": "Fluorite oxides with 1 Se on anion sites, in a cell of 32 formula units, stress-free", "what_changes": "the host", "about": "These values are gathered from the members' own records, and the series may have further members that aren't given here. A pair of members is compared in the methods that have both. The methods disagree on it if two put it in opposite orders, each by more than any stated margin, and it's otherwise too close to tell if one is within that margin. Signs are counted likewise. A percentage is null where the mean size is within the margin. Agreement between methods doesn't show that they're right.", "quantities": [{"quantity": "the monoclinic (P2₁/c) phase's energy over the polar phase's, in meV per formula unit", "methods_and_checks": ["DFT, from structures that the learned potential PET-MAD proposed. Each semilocal functional has its own relaxations, and any other method is a single point on those of r²SCAN+rVV10. The nearest checks against measurements follow, for r²SCAN+rVV10. The tetragonal phase's energy over the monoclinic's at 0 K, against the heats of that change in hot HfO2 and ZrO2: 28% too high on 2 values (mark 30%); the change is 98% off. This missed our marks. Whether the dopants with which one lab found a high remanent polarisation (Y, La, Sr, Ba, Nd, Sm and Er) favour polar over monoclinic HfO2, at 6.25%, more than those with a low one (Al, Ga, In, Mg, Co and Ni): 42 of 42 pairs go the right way. This met our marks. The order within either group wasn't tested. Which way HfO2's phases move with more Y, Sr, Ba, Mg or Ce, against experiment: 5 of 6 go the right way. This met our marks. The wrong one is Mg's."], "members": [{"member": "Hf0.5Zr0.5O2", "r²SCAN+rVV10": -45.5, "r²SCAN": -58.5, "PBEsol": -59.6, "LDA": -50.5, "HSE06": -65.7}, {"member": "HfO2", "r²SCAN+rVV10": -50.8, "r²SCAN": -65.4, "PBEsol": -64.8, "LDA": -55.6, "HSE06": -72.0}, {"member": "ZrO2", "r²SCAN+rVV10": -41.7, "r²SCAN": -54.8, "PBEsol": -57.3, "LDA": -46.6, "HSE06": -65.3}], "agreement": {"margin": 2.0, "all methods": {"on_each_member's_sign": {"agree": 3, "disagree": 0}, "on_each_pair's_order": {"agree": 2, "disagree": 0, "too_close_to_tell": 1}}, "r²SCAN against r²SCAN+rVV10": {"on_each_member's_sign": {"agree": 3, "disagree": 0}, "on_each_pair's_order": {"agree": 3, "disagree": 0}, "mean_difference": -13.6, "mean_absolute_difference_as_percent_of_the_mean_size": 29.5, "mean_absolute_difference_in_changes_between_members_as_percent_of_their_mean_size": 17.6}, "PBEsol against r²SCAN+rVV10": {"on_each_member's_sign": {"agree": 3, "disagree": 0}, "on_each_pair's_order": {"agree": 3, "disagree": 0}, "mean_difference": -14.6, "mean_absolute_difference_as_percent_of_the_mean_size": 31.7, "mean_absolute_difference_in_changes_between_members_as_percent_of_their_mean_size": 17.6}, "LDA against r²SCAN+rVV10": {"on_each_member's_sign": {"agree": 3, "disagree": 0}, "on_each_pair's_order": {"agree": 3, "disagree": 0}, "mean_difference": -4.9, "mean_absolute_difference_as_percent_of_the_mean_size": 10.7, "mean_absolute_difference_in_changes_between_members_as_percent_of_their_mean_size": 2.2}, "HSE06 against r²SCAN+rVV10": {"on_each_member's_sign": {"agree": 3, "disagree": 0}, "on_each_pair's_order": {"agree": 2, "disagree": 0, "too_close_to_tell": 1}, "mean_difference": -21.7, "mean_absolute_difference_in_changes_between_members_as_percent_of_their_mean_size": 37.4}}}, {"quantity": "the tetragonal (P4₂/nmc) phase's energy over the polar phase's, in meV per formula unit", "methods_and_checks": ["DFT, from structures that the learned potential PET-MAD proposed. Each semilocal functional has its own relaxations, and any other method is a single point on those of r²SCAN+rVV10. The nearest checks against measurements follow, for r²SCAN+rVV10. The tetragonal phase's energy over the monoclinic's at 0 K, against the heats of that change in hot HfO2 and ZrO2: 28% too high on 2 values (mark 30%); the change is 98% off. This missed our marks. Whether the dopants with which one lab found a high remanent polarisation (Y, La, Sr, Ba, Nd, Sm and Er) favour polar over monoclinic HfO2, at 6.25%, more than those with a low one (Al, Ga, In, Mg, Co and Ni): 42 of 42 pairs go the right way. This met our marks. The order within either group wasn't tested. Which way HfO2's phases move with more Y, Sr, Ba, Mg or Ce, against experiment: 5 of 6 go the right way. This met our marks. The wrong one is Mg's."], "members": [{"member": "Hf0.5Zr0.5O2", "note": "Its own record lists a doubt. The cell that is listed as tetragonal is so only on average. It has distorted with the cell's own period, and only 62% of the Hf and Zr that could have eight bonds keep them. An undistorted tetragonal phase would lie higher. In r²SCAN, the tetragonal phase relaxed to a structure nearer to the polar phase.", "r²SCAN+rVV10": 53.5, "PBEsol": 51.3, "LDA": 49.9, "HSE06": 48.2}, {"member": "HfO2", "note": "Its own record lists a doubt. The cell that is listed as tetragonal is so only on average. It has distorted with the cell's own period, and only 47% of the Hf and Zr that could have eight bonds keep them. An undistorted tetragonal phase would lie higher.", "r²SCAN+rVV10": 71.6, "r²SCAN": 60.1, "PBEsol": 62.3, "LDA": 70.2, "HSE06": 55.6}, {"member": "ZrO2", "r²SCAN+rVV10": 39.2, "r²SCAN": 35.9, "PBEsol": 39.0, "LDA": 34.6, "HSE06": 35.5}], "agreement": {"margin": 2.0, "all methods": {"on_each_member's_sign": {"agree": 3, "disagree": 0}, "on_each_pair's_order": {"agree": 3, "disagree": 0}}, "PBEsol against r²SCAN+rVV10": {"on_each_member's_sign": {"agree": 3, "disagree": 0}, "on_each_pair's_order": {"agree": 3, "disagree": 0}, "mean_difference": -3.9, "mean_absolute_difference_as_percent_of_the_mean_size": 7.1, "mean_absolute_difference_in_changes_between_members_as_percent_of_their_mean_size": 28.1}, "LDA against r²SCAN+rVV10": {"on_each_member's_sign": {"agree": 3, "disagree": 0}, "on_each_pair's_order": {"agree": 3, "disagree": 0}, "mean_difference": -3.2, "mean_absolute_difference_as_percent_of_the_mean_size": 5.8, "mean_absolute_difference_in_changes_between_members_as_percent_of_their_mean_size": 9.9}, "HSE06 against r²SCAN+rVV10": {"on_each_member's_sign": {"agree": 3, "disagree": 0}, "on_each_pair's_order": {"agree": 3, "disagree": 0}, "mean_difference": -8.33, "mean_absolute_difference_as_percent_of_the_mean_size": 15.2, "mean_absolute_difference_in_changes_between_members_as_percent_of_their_mean_size": 38.0}, "r²SCAN against r²SCAN+rVV10": {"on_each_member's_sign": {"agree": 2, "disagree": 0}, "on_each_pair's_order": {"agree": 1, "disagree": 0}, "mean_difference": -7.4, "mean_absolute_difference_as_percent_of_the_mean_size": 13.4, "mean_absolute_difference_in_changes_between_members_as_percent_of_their_mean_size": 25.3}}}, {"quantity": "the polar phase's gap, in eV", "methods_and_checks": ["DFT, from structures that the learned potential PET-MAD proposed. Each semilocal functional has its own relaxations, and any other method is a single point on those of r²SCAN+rVV10. The gap counts a defect's level. The nearest checks against measurements follow. The HSE06 gap, against a film of Hf0.5Zr0.5O2: 6% too high on 1 value (mark 10%). This met our marks."], "members": [{"member": "Hf0.5Zr0.5O2", "r²SCAN+rVV10": 3.47, "r²SCAN": 3.48, "PBEsol": 3.01, "LDA": 2.96, "HSE06": 4.33}, {"member": "HfO2", "r²SCAN+rVV10": 3.7, "r²SCAN": 3.7, "PBEsol": 3.18, "LDA": 3.1, "HSE06": 4.59}, {"member": "ZrO2", "r²SCAN+rVV10": 3.23, "r²SCAN": 3.23, "PBEsol": 2.76, "LDA": 2.73, "HSE06": 4.09}], "agreement": {"margin": 0.03, "all methods": {"on_each_member's_sign": {"agree": 3, "disagree": 0}, "on_each_pair's_order": {"agree": 3, "disagree": 0}}, "r²SCAN against r²SCAN+rVV10": {"on_each_member's_sign": {"agree": 3, "disagree": 0}, "on_each_pair's_order": {"agree": 3, "disagree": 0}, "mean_difference": 0.00333, "mean_absolute_difference_as_percent_of_the_mean_size": 0.1, "mean_absolute_difference_in_changes_between_members_as_percent_of_their_mean_size": 2.1}, "PBEsol against r²SCAN+rVV10": {"on_each_member's_sign": {"agree": 3, "disagree": 0}, "on_each_pair's_order": {"agree": 3, "disagree": 0}, "mean_difference": -0.483, "mean_absolute_difference_as_percent_of_the_mean_size": 13.9, "mean_absolute_difference_in_changes_between_members_as_percent_of_their_mean_size": 12.8}, "LDA against r²SCAN+rVV10": {"on_each_member's_sign": {"agree": 3, "disagree": 0}, "on_each_pair's_order": {"agree": 3, "disagree": 0}, "mean_difference": -0.537, "mean_absolute_difference_as_percent_of_the_mean_size": 15.5, "mean_absolute_difference_in_changes_between_members_as_percent_of_their_mean_size": 21.3}, "HSE06 against r²SCAN+rVV10": {"on_each_member's_sign": {"agree": 3, "disagree": 0}, "on_each_pair's_order": {"agree": 3, "disagree": 0}, "mean_difference": 0.87, "mean_absolute_difference_as_percent_of_the_mean_size": 25.1, "mean_absolute_difference_in_changes_between_members_as_percent_of_their_mean_size": 6.4}}}, {"quantity": "the barrier to uniform reversal by the tetragonal structure, in meV per formula unit", "methods_and_checks": ["DFT, from structures that the learned potential PET-MAD proposed. Each semilocal functional has its own relaxations, and any other method is a single point on those of r²SCAN+rVV10. A barrier is its top over the starting state, so it leaves out the larger climb from any lower structure on the way. Barriers have no measured values. The nearest checks against measurements follow, for r²SCAN+rVV10. The steepest slope of a uniform reversal's energy against its polarisation, on the route where it's least, against the coercive fields along c of (111) HfO2 films with Ce, Y or Zr: 7.7 times as large on 5 values (mark 50%). This missed our marks. Films switch by nuclei and moving walls."], "members": [{"member": "Hf0.5Zr0.5O2", "r²SCAN+rVV10": 71.7, "r²SCAN": 70.7, "PBEsol": 81.7, "LDA": 72.7, "HSE06": 65.9}, {"member": "HfO2", "r²SCAN+rVV10": 104.4, "r²SCAN": 99.4, "PBEsol": 98.5, "LDA": 99.7, "HSE06": 95.6}, {"member": "ZrO2", "r²SCAN+rVV10": 57.0, "r²SCAN": 53.5, "PBEsol": 60.3, "LDA": 56.3, "HSE06": 49.7}], "agreement": {"margin": 2.0, "all methods": {"on_each_member's_sign": {"agree": 3, "disagree": 0}, "on_each_pair's_order": {"agree": 3, "disagree": 0}}, "r²SCAN against r²SCAN+rVV10": {"on_each_member's_sign": {"agree": 3, "disagree": 0}, "on_each_pair's_order": {"agree": 3, "disagree": 0}, "mean_difference": -3.17, "mean_absolute_difference_as_percent_of_the_mean_size": 4.1, "mean_absolute_difference_in_changes_between_members_as_percent_of_their_mean_size": 8.4}, "PBEsol against r²SCAN+rVV10": {"on_each_member's_sign": {"agree": 3, "disagree": 0}, "on_each_pair's_order": {"agree": 3, "disagree": 0}, "mean_difference": 2.47, "mean_absolute_difference_as_percent_of_the_mean_size": 8.2, "mean_absolute_difference_in_changes_between_members_as_percent_of_their_mean_size": 33.5}, "LDA against r²SCAN+rVV10": {"on_each_member's_sign": {"agree": 3, "disagree": 0}, "on_each_pair's_order": {"agree": 3, "disagree": 0}, "mean_difference": -1.47, "mean_absolute_difference_as_percent_of_the_mean_size": 2.7, "mean_absolute_difference_in_changes_between_members_as_percent_of_their_mean_size": 12.0}, "HSE06 against r²SCAN+rVV10": {"on_each_member's_sign": {"agree": 3, "disagree": 0}, "on_each_pair's_order": {"agree": 3, "disagree": 0}, "mean_difference": -7.3, "mean_absolute_difference_as_percent_of_the_mean_size": 9.4, "mean_absolute_difference_in_changes_between_members_as_percent_of_their_mean_size": 6.3}}}, {"quantity": "the barrier to uniform reversal across the cation planes, in meV per formula unit", "methods_and_checks": ["DFT, from structures that the learned potential PET-MAD proposed. Each semilocal functional has its own relaxations, and any other method is a single point on those of r²SCAN+rVV10. A barrier is its top over the starting state, so it leaves out the larger climb from any lower structure on the way. Barriers have no measured values. The nearest checks against measurements follow, for r²SCAN+rVV10. The steepest slope of a uniform reversal's energy against its polarisation, on the route where it's least, against the coercive fields along c of (111) HfO2 films with Ce, Y or Zr: 7.7 times as large on 5 values (mark 50%). This missed our marks. Films switch by nuclei and moving walls."], "members": [{"member": "Hf0.5Zr0.5O2", "r²SCAN+rVV10": 127.5, "r²SCAN": 139.3, "PBEsol": 131.0, "LDA": 127.9, "HSE06": 157.1}, {"member": "HfO2", "r²SCAN+rVV10": 142.4, "r²SCAN": 154.0, "PBEsol": 144.8, "LDA": 142.4, "HSE06": 169.7}, {"member": "ZrO2", "r²SCAN+rVV10": 109.0, "r²SCAN": 119.8, "PBEsol": 114.0, "LDA": 111.9, "HSE06": 137.9}], "agreement": {"margin": 2.0, "all methods": {"on_each_member's_sign": {"agree": 3, "disagree": 0}, "on_each_pair's_order": {"agree": 3, "disagree": 0}}, "r²SCAN against r²SCAN+rVV10": {"on_each_member's_sign": {"agree": 3, "disagree": 0}, "on_each_pair's_order": {"agree": 3, "disagree": 0}, "mean_difference": 11.4, "mean_absolute_difference_as_percent_of_the_mean_size": 9.0, "mean_absolute_difference_in_changes_between_members_as_percent_of_their_mean_size": 3.0}, "PBEsol against r²SCAN+rVV10": {"on_each_member's_sign": {"agree": 3, "disagree": 0}, "on_each_pair's_order": {"agree": 3, "disagree": 0}, "mean_difference": 3.63, "mean_absolute_difference_as_percent_of_the_mean_size": 2.9, "mean_absolute_difference_in_changes_between_members_as_percent_of_their_mean_size": 7.8}, "LDA against r²SCAN+rVV10": {"on_each_member's_sign": {"agree": 3, "disagree": 0}, "on_each_pair's_order": {"agree": 3, "disagree": 0}, "mean_difference": 1.1, "mean_absolute_difference_as_percent_of_the_mean_size": 0.9, "mean_absolute_difference_in_changes_between_members_as_percent_of_their_mean_size": 8.7}, "HSE06 against r²SCAN+rVV10": {"on_each_member's_sign": {"agree": 3, "disagree": 0}, "on_each_pair's_order": {"agree": 3, "disagree": 0}, "mean_difference": 28.6, "mean_absolute_difference_as_percent_of_the_mean_size": 22.6, "mean_absolute_difference_in_changes_between_members_as_percent_of_their_mean_size": 6.9}}}, {"quantity": "the barrier on the lowest free path found, in meV per formula unit", "methods_and_checks": ["DFT, from structures that the learned potential PET-MAD proposed. Each semilocal functional has its own relaxations, and any other method is a single point on those of r²SCAN+rVV10. A barrier is its top over the starting state, so it leaves out the larger climb from any lower structure on the way. On a free path the rows of atoms needn't reverse in step, so its barrier depends on the cell's size. The main method is r²SCAN+rVV10. The other methods have only the saddle that is highest in the main one. Barriers have no measured values. The nearest checks against measurements follow, for r²SCAN+rVV10. The steepest slope of a uniform reversal's energy against its polarisation, on the route where it's least, against the coercive fields along c of (111) HfO2 films with Ce, Y or Zr: 7.7 times as large on 5 values (mark 50%). This missed our marks. Films switch by nuclei and moving walls."], "members": [{"member": "Hf0.5Zr0.5O2", "r²SCAN": 47.0, "PBEsol": 43.4, "LDA": 46.4, "HSE06": 49.9}, {"member": "HfO2", "r²SCAN+rVV10": 44.9, "r²SCAN": 45.1, "PBEsol": 41.4, "LDA": 43.8}, {"member": "ZrO2", "r²SCAN+rVV10": 37.3, "r²SCAN": 38.3, "PBEsol": 34.7, "LDA": 37.4, "HSE06": 42.2}]}, {"quantity": "the polarisation that reverses by the tetragonal structure, in μC/cm²", "methods_and_checks": ["DFT, from structures that the learned potential PET-MAD proposed. Each semilocal functional has its own relaxations, and any other method is a single point on those of r²SCAN+rVV10. The nearest checks against measurements follow, for r²SCAN+rVV10. The polarisation by the tetragonal route, against spontaneous ones inferred from Y-doped HfO2 films: 12% off on 3 values (mark 20%). This met our marks. That polarisation, against √3 times the remanent one of (111) HfO2 films with Ce, Y or Zr: 2.1 times as large on 5 values (mark 20%); the changes are 46% off; 2 of 2 go the right way. This missed our marks. A remanent value counts only the part of a film that is polar and switches."], "members": [{"member": "Hf0.5Zr0.5O2", "r²SCAN+rVV10": 54.5, "r²SCAN": 52.4, "PBEsol": 54.9, "LDA": 57.2}, {"member": "HfO2", "r²SCAN+rVV10": 56.0, "r²SCAN": 53.9, "PBEsol": 56.3, "LDA": 58.8}, {"member": "ZrO2", "r²SCAN+rVV10": 56.2, "r²SCAN": 53.9, "PBEsol": 56.7, "LDA": 58.8}], "agreement": {"margin": 0.3, "all methods": {"on_each_member's_sign": {"agree": 3, "disagree": 0}, "on_each_pair's_order": {"agree": 2, "disagree": 0, "too_close_to_tell": 1}}, "r²SCAN against r²SCAN+rVV10": {"on_each_member's_sign": {"agree": 3, "disagree": 0}, "on_each_pair's_order": {"agree": 2, "disagree": 0, "too_close_to_tell": 1}, "mean_difference": -2.17, "mean_absolute_difference_as_percent_of_the_mean_size": 3.9, "mean_absolute_difference_in_changes_between_members_as_percent_of_their_mean_size": 11.8}, "PBEsol against r²SCAN+rVV10": {"on_each_member's_sign": {"agree": 3, "disagree": 0}, "on_each_pair's_order": {"agree": 2, "disagree": 0, "too_close_to_tell": 1}, "mean_difference": 0.4, "mean_absolute_difference_as_percent_of_the_mean_size": 0.7, "mean_absolute_difference_in_changes_between_members_as_percent_of_their_mean_size": 11.8}, "LDA against r²SCAN+rVV10": {"on_each_member's_sign": {"agree": 3, "disagree": 0}, "on_each_pair's_order": {"agree": 2, "disagree": 0, "too_close_to_tell": 1}, "mean_difference": 2.7, "mean_absolute_difference_as_percent_of_the_mean_size": 4.9, "mean_absolute_difference_in_changes_between_members_as_percent_of_their_mean_size": 11.8}}}, {"quantity": "the polarisation that reverses across the cation planes, in μC/cm²", "methods_and_checks": ["DFT, from structures that the learned potential PET-MAD proposed. Each semilocal functional has its own relaxations, and any other method is a single point on those of r²SCAN+rVV10. The nearest checks against measurements follow, for r²SCAN+rVV10. The polarisation by the tetragonal route, against spontaneous ones inferred from Y-doped HfO2 films: 12% off on 3 values (mark 20%). This met our marks. That polarisation, against √3 times the remanent one of (111) HfO2 films with Ce, Y or Zr: 2.1 times as large on 5 values (mark 20%); the changes are 46% off; 2 of 2 go the right way. This missed our marks. A remanent value counts only the part of a film that is polar and switches."], "members": [{"member": "Hf0.5Zr0.5O2", "r²SCAN+rVV10": 65.6, "r²SCAN": 67.0, "PBEsol": 65.5, "LDA": 65.2}, {"member": "HfO2", "r²SCAN+rVV10": 64.9, "r²SCAN": 66.4, "PBEsol": 64.7, "LDA": 64.3}, {"member": "ZrO2", "r²SCAN+rVV10": 62.9, "r²SCAN": 64.5, "PBEsol": 62.9, "LDA": 62.6}], "agreement": {"margin": 0.3, "all methods": {"on_each_member's_sign": {"agree": 3, "disagree": 0}, "on_each_pair's_order": {"agree": 3, "disagree": 0}}, "r²SCAN against r²SCAN+rVV10": {"on_each_member's_sign": {"agree": 3, "disagree": 0}, "on_each_pair's_order": {"agree": 3, "disagree": 0}, "mean_difference": 1.5, "mean_absolute_difference_as_percent_of_the_mean_size": 2.3, "mean_absolute_difference_in_changes_between_members_as_percent_of_their_mean_size": 7.4}, "PBEsol against r²SCAN+rVV10": {"on_each_member's_sign": {"agree": 3, "disagree": 0}, "on_each_pair's_order": {"agree": 3, "disagree": 0}, "mean_difference": -0.1, "mean_absolute_difference_as_percent_of_the_mean_size": 0.2, "mean_absolute_difference_in_changes_between_members_as_percent_of_their_mean_size": 7.4}, "LDA against r²SCAN+rVV10": {"on_each_member's_sign": {"agree": 3, "disagree": 0}, "on_each_pair's_order": {"agree": 3, "disagree": 0}, "mean_difference": -0.433, "mean_absolute_difference_as_percent_of_the_mean_size": 0.7, "mean_absolute_difference_in_changes_between_members_as_percent_of_their_mean_size": 11.1}}}]}